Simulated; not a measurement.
{"formula": "TbAgAs2", "space_group": "Pnma", "property": "vacancy", "of": {"defect": "As vacancy", "site": ["As", "4c", 0.0014, 0.25, 0.7077], "charge": 0}, "method": {"name": "r²SCAN supercell, relaxed in a fixed cell", "program": "our DFT code", "known_error": "In 25 pure metals the vacancy's energy was 0.3 eV from the measured one on average and up to 1.1 eV off; no alloy or metallic compound was checked, and of magnetic compounds only two oxides, whose O vacancies were 0.3 and 0.9 eV too high."}, "notes": ["It is in a supercell of 80 atoms that repeats every 8.9 Å.", "The 4f electrons of Tb are held in the core, so their moments are left out, and their number can't change beside a vacancy.", "An element's sites are numbered in the order in which the structure lists them.", "The remaining notes are on the crystal's structure and ground state.", "Tb is calculated as trivalent, with its 4f electrons held in the core, so their moment and levels are left out. Its PAW file is pslibrary's, regenerated with an added f projector that was set by agreement with VASP."], "caution": "Some of these results are doubtful; see the notes after them.", "structure": {"cell": {"a": 21.023, "b": 3.956, "c": 3.975}, "sites": [["Tb", "4c", 0.1134, 0.25, 0.2326], ["Ag", "4c", 0.2499, 0.25, 0.7311], ["As", "4c", 0.0014, 0.25, 0.7077], ["As", "4c", 0.3425, 0.25, 0.232]], "relaxed_in": "r²SCAN", "starting_structure": "a calculated one from the Materials Project"}, "values": {"formation_energy_with_its_atom_put_in_its_element_eV": 1.0, "the_same_with_no_atom_moved_eV": 1.31, "element_as": "black As (space group Cmce, not its usual form)", "change_of_net_moment_without_4f_moments_muB": 0.0}, "ground_state": {"method": "r²SCAN", "program": "our DFT code", "energy_above_hull_meV_per_atom": 29, "magnetic_order_without_4f_moments": "none"}, "notes_on_the_results": {"notes": ["Of the sites that DFT relaxed, the cheapest is As1.", "Relaxing moves the nearest atoms: 4 As by between 0.09 Å inwards and 0.12 Å outwards; 1 Tb by 0.05 Å inwards. The only distance that shortens by 0.4 Å or more, to under 3.6 Å, is As–As, from 3.05 to 2.65 Å.", "A learned potential (PET-OMat) gave DFT its first guesses, and found no other low minimum by pushing the atoms around this vacancy. Also relaxed: As2, 0.79 eV higher (its largest move is As's 0.19 Å). That comparison is only on the relaxation's coarser k-points.", "The crystal lies above a mixture that has elemental As, so As's chemical potential in it may be above the element's, which would raise the energy by as much."]}, "run_times": {"this_property": ["The learned potential PET-OMat, relaxations of a supercell with a vacancy (79 atoms, 2 defect positions): 54 s on 16 vCPUs (AMD EPYC).", "Our DFT code, r²SCAN relaxation in a fixed cell, 3 runs (12 k-points): from 82 s (80 atoms, 5 steps) to 2.7 min (79 atoms, 6 steps) on 16 vCPUs (AMD EPYC), summing to 6.7 min.", "Our DFT code, r²SCAN single point, 8 runs: from 48 s (16 atoms, 500 k-points) to 8.4 min (79 atoms, 100 k-points) on 16 vCPUs, summing to 26 min.", "Our DFT code, r²SCAN single point (16 atoms, 60 k-points): 50 s on 4 vCPUs (Intel Xeon).", "Together these used 9.1 vCPU-hours.", "Its runs, timed or not, include those on the perfect crystal, but not any shared ones behind its element's energy."]}}